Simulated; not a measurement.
{"formula": "SrIr2As2", "space_group": "P3_221", "property": "band gap", "method": {"name": "HSE06, without phonons or spin–orbit coupling, but for the values that name the coupling", "program": "dft", "known_error": "In our tests on nine compounds of Pd, Pt or Ir without moments, none an oxide, fluoride or chloride, HSE06 missed the measured gap by 0.3 eV on average, either way."}, "notes": ["In our tests on eight semiconductors of Ru or Ir, HSE06's gaps were 0.3 eV wider than measured on average, and r²SCAN's were the nearer in six.", "HSE06's band edges were sought on its k-mesh, at points where the ground state's bands lie at or near their edges, and where its own levels pointed to a narrower gap. So a place that symmetry doesn't fix is usually taken from those bands, and is only rough.", "The change that spin–orbit coupling makes to the gap is from HSE06 made self-consistent with it.", "Coordinates of k are in the reciprocal axes of the conventional cell.", "The remaining notes are on the crystal's structure and ground state.", "The ground state's two gaps alone don't show whether spin–orbit coupling has inverted the bands."], "values": {"band_gap_eV": 0.47, "gap_type": "indirect", "valence_top_at": "near k = (0.26, 0, 0.08)", "conduction_bottom_at": "near k = (0, 0.27, 0.23)", "least_direct_gap_eV": 0.51, "least_direct_gap_at": "near k = (0.24, 0, 0.11)", "band_gap_with_spin_orbit_eV": 0.36, "least_direct_gap_with_spin_orbit_eV": 0.41}, "structure": {"cell": {"a": 6.99, "c": 7.342}, "sites": [["Sr", "3a", 0.3977, 0, "2/3"], ["Ir", "3a", 0.8734, 0, "2/3"], ["Ir", "3b", 0.4853, 0, "1/6"], ["As", "6c", 0.119, 0.7784, 0.0439]], "relaxed_in": "r²SCAN", "starting_structure": "a guess, made by putting other elements into another crystal's structure, and relaxing or resizing it with learned potentials"}, "ground_state": {"method": "r²SCAN", "program": "dft", "energy_above_hull_meV_per_atom": 0, "band_gap_eV": 0.25, "band_gap_with_spin_orbit_eV": 0.15, "magnetic_order": "none"}, "notes_on_the_results": {"notes": ["At their nearest, the two edges' k-points lie 0.27 Å⁻¹ apart."]}, "run_times": {"this_property": ["HSE06 single point with band energies, 6 runs (15 atoms): from 2.0 min (4×4×4 k-mesh, bands at 8 k-points) to 5.2 min (4×4×4 k-mesh, bands at 15 k-points) on 16 vCPUs (Intel Xeon), summing to 16 min.", "HSE06+SOC single point with band energies, 3 runs (15 atoms, 36 k-points): from 7.6 min (bands at 5 k-points) to 31 min (bands at 18 k-points) on 32 vCPUs (Intel Xeon), summing to 63 min.", "Together these used 38 vCPU-hours."]}}